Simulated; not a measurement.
{"formula": "Sr2Mn2O5", "space_group": "Pbam", "property": "altermagnetism and spin splitting", "method": {"name": "r²SCAN+U (U = 1.7 eV on Mn)", "program": "dft", "known_error": "Its classing of a given order agreed with a second analysis for all 137 antiferromagnets in our tests, so it is as sure as the calculated order and structure."}, "notes": ["The remaining notes are on the crystal's structure and ground state.", "In our tests on oxides, the gap in r²SCAN with a U missed measured ones by 0.5 eV on average, and was about as often too wide as too narrow.", "r²SCAN+U can choose the wrong magnetic order, or give one to a crystal that really has none."], "values": {"is_altermagnet": false, "largest_spin_moment_within_a_sphere_μB": 3.19, "best_other_order_less_best_altermagnet_meV_per_magnetic_atom": -115}, "measured": ["Measured: ordered moment 3.44 μB (for Mn, at 20 K, by neutron diffraction, on a powder).", "Measured: ordered moment 3.44 μB (for Mn, 20 K, neutron powder diffraction)."], "structure": {"cell": {"a": 5.518, "b": 10.771, "c": 3.816}, "sites": [["Sr", "4g", 0.2105, 0.1359, 0], ["Mn", "4h", 0.2369, 0.3793, 0.5], ["O", "2b", 0, 0, 0.5], ["O", "4g", 0.2111, 0.3961, 0], ["O", "4h", 0.0318, 0.7276, 0.5]], "relaxed_in": "r²SCAN+U (U = 1.7 eV on Mn)", "starting_structure": "a measured one from the Crystallography Open Database"}, "ground_state": {"method": "r²SCAN+U", "program": "dft", "energy_above_hull_meV_per_atom": 0, "magnetic_order": "antiferromagnetic"}, "notes_on_the_results": {"notes": ["In the calculated order, spins are opposed in all of the Mn–Mn pairs at 3.69 Å and in all at 3.82 Å. The real crystal's pattern can be another.", "It isn't an altermagnet, since a translation takes one spin's atoms to the other's, which makes the two spins' bands the same at every k-point. Of the orders that were searched, the best altermagnet lies 115 meV per Mn higher. That compares the best order of each sort on the structure and k-points of the search's rougher runs, and so leaves out what each gains by relaxing."]}}